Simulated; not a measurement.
{"formula": "SnGeS3", "space_group": "P2_1/c", "property": "quasiparticle band gap", "method": {"name": "G₀W₀ from r²SCAN, without phonons or spin–orbit coupling, but for the values that name the coupling", "program": "dft", "known_error": "In our tests on 16 semiconductors with heavy atoms, none an oxide, G₀W₀ from r²SCAN missed the measured band gap by 0.2 eV on average without spin–orbit coupling, and by 0.13 with it."}, "notes": ["For the gap with spin–orbit coupling, each band edge is moved as the coupling moves it in r²SCAN.", "The DFT code gives the quasiparticle levels, and our own scripts extrapolate them in plane waves and k-points and interpolate them onto a denser mesh of k-points.", "Coordinates of k are in the reciprocal axes of the conventional cell."], "caution": "The crystal's structure or ground state is in some doubt; see the notes after the results.", "values": {"band_gap_eV": 2.54, "gap_type": "indirect", "valence_top_at": "zone-boundary point k = (0.5, 0, 0)", "conduction_bottom_at": "Γ", "least_direct_gap_eV": 2.7, "least_direct_gap_at": "near k = (0.31, 0, 0.03)", "numerical_error_eV": 0.06, "quasiparticle_weight_at_valence_top": 0.77, "quasiparticle_weight_at_conduction_bottom": 0.78, "gap_between_the_same_states_in_r²SCAN_eV": 1.66, "gap_between_the_same_states_with_bare_exchange_eV": 7.4, "band_gap_with_spin_orbit_eV": 2.54, "least_direct_gap_with_spin_orbit_eV": 2.69}, "measured": ["Measured: band gap 2.23 eV."], "structure": {"cell": {"a": 7.312, "b": 10.14, "c": 6.849, "beta": 105.2}, "sites": [["Sn", "4e", 0.1234, 0.0802, 0.2743], ["Ge", "4e", 0.3177, 0.7093, 0.4966], ["S", "4e", 0.0529, 0.6769, 0.9196], ["S", "4e", 0.2225, 0.5054, 0.415], ["S", "4e", 0.4907, 0.2159, 0.6873]], "relaxed_in": "r²SCAN+rVV10", "starting_structure": "a measured one from the Crystallography Open Database"}, "ground_state": {"method": "r²SCAN+rVV10", "program": "dft", "energy_above_hull_meV_per_atom": 0, "band_gap_eV": 1.64, "band_gap_with_spin_orbit_eV": 1.64, "magnetic_order": "none"}, "notes_on_the_results": {"notes": ["G₀W₀ starts from r²SCAN without rVV10, whose gap on this structure is 1.66 eV.", "On 12 k-points, with the screening and the empty bands cut off at 100 eV, G₀W₀'s gap is an unconverged 2.55 eV. Extrapolating the mesh, from 8 and 12 points, changes that by +0.02 eV. Extrapolating the basis, by runs with harder PAW files and cutoffs of up to 260 eV on a coarser mesh, and by a remainder that is fitted to higher cutoffs in small cells, changes it by −0.03 eV. The numerical error is about ±0.06 eV, mostly from the basis.", "Spin–orbit coupling changes r²SCAN's gap by under 0.02 eV.", "The remaining notes are on the crystal's structure and ground state.", "Learned potentials relaxed some other structures of this formula and put them higher, and DFT didn't calculate them, so one may still be lower."]}, "run_times": {"this_property": ["G₀W₀@r²SCAN quasiparticle energies with their ground state, 3 runs (20 atoms): from 22 s (2×2×2 k-mesh, 1,205 bands, 100 eV screening cutoff) to 46 s (2 k-points, 2,467 bands, 165 eV screening cutoff) on 16 vCPUs (AMD EPYC), summing to 1.7 min.", "G₀W₀@r²SCAN quasiparticle energies with their ground state, 2 runs (20 atoms, 2 k-points): 37 s (1,205 bands, 100 eV screening cutoff) and 1.7 min (1,305 bands, 105 eV screening cutoff) on 4 vCPUs (Intel Xeon).", "G₀W₀@r²SCAN quasiparticle energies with their ground state (20 atoms, 2 k-points, 4,773 bands, 260 eV screening cutoff): 57 s on 60 vCPUs (AMD EPYC).", "r²SCAN+rVV10 single point with band energies, 2 runs (20 atoms, 20 k-points): 8 s (bands at 5 k-points) and 9 s (bands at 1 k-point) on 4 vCPUs (AMD EPYC).", "r²SCAN single point (20 atoms, 20 k-points): 8 s on 4 vCPUs (AMD EPYC).", "r²SCAN single point (20 atoms, 90 k-points): 15 s on 16 vCPUs (AMD EPYC).", "r²SCAN single point with band energies, 2 runs (20 atoms, 20 k-points): 9 s (bands at 30 k-points) and 16 s (bands at 78 k-points) on 16 vCPUs (AMD EPYC).", "r²SCAN single point with band energies (20 atoms, 20 k-points, bands at 10 k-points): 10 s on 4 vCPUs (AMD EPYC).", "r²SCAN+SOC single point with band energies (20 atoms, 20 k-points, with a search for the band edges over many further k-points): 20 s on 16 vCPUs (AMD EPYC).", "Together these used 1.9 vCPU-hours."]}}